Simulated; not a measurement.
{"formula": "Zr3IrS", "space_group": "Cmcm", "property": "orbital make-up of the electronic states", "method": {"name": "r²SCAN, with Löwdin's projections of the states", "program": "our DFT code", "known_error": "In our tests on 61 crystals, our DFT code and VASP agreed within 0.05 eV on a centre and 1 point on a share nine times in ten, but another choice of orbitals often changes a share by 10 to 60% of itself, and typically moves a centre by 0.1 eV, or by 0.3 for an early metal's d and 0.7 for a metal's p."}, "notes": ["Our DFT code projects the states on free atoms' orbitals, made orthogonal by Löwdin's method, and our own script averages over energy, so counts and shares are approximate.", "A shell's centre is the mean energy of the middle 80% of its filled states, over all its element's atoms, and its marks are the means around their 10% and 90% points. Its count includes its share of the bonds, so a formally empty shell has one too.", "Energies are from the Fermi level, and states are counted down to −12 eV, or −17 for Zr 4d and S 3p. A shell may have gaps between its marks, so its centre is a mean and needn't be a level. Weight in a distant band can pull a mark far out, and the centre too.", "Densities of states are of both spins, and are converged to about 5%, except beside narrow peaks and in dips. Those at the Fermi level are averaged over about 0.1 eV, so beside a steep edge they take in its tail.", "The rest of the states lies in shells that aren't named, such as most elements' outer s, or in no orbital, as between the atoms. Most metals' empty p shells aren't projected on, so their neighbours' counts and shares take in part of that weight.", "These states are calculated without spin–orbit coupling, which would split Ir 5d."], "structure": {"cell": {"a": 3.52, "b": 11.934, "c": 9.412}, "sites": [["Zr", "4c", 0, 0.0744, 0.25], ["Zr", "8f", 0, 0.3502, 0.0728], ["Ir", "4c", 0, 0.7457, 0.25], ["S", "4a", 0, 0, 0]], "relaxed_in": "r²SCAN", "starting_structure": "a calculated one from the Open Quantum Materials Database"}, "values": {"filled_shells": {"Zr 4d": {"electrons_per_atom": 3.1, "centre_eV": -2.59, "lower_mark_eV": -6.1, "upper_mark_eV": -0.6}, "Ir 5d": {"electrons_per_atom": 7.9, "centre_eV": -3.38, "lower_mark_eV": -4.1, "upper_mark_eV": -2.0}, "S 3p": {"electrons_per_atom": 4.5, "centre_eV": -5.91, "lower_mark_eV": -6.8, "upper_mark_eV": -3.8}}, "states_at_the_fermi_level_per_eV_per_atom": 0.39, "mean_states_per_eV_per_atom_in_ranges_from_the_fermi_level": {"−1.5 to 0 eV": 0.7, "−0.3 to 0 eV": 0.39, "0 to 0.3 eV": 0.51, "0 to 1.5 eV": 0.76}, "shares_at_the_fermi_level_percent": {"Zr 4d": 73, "Ir 5d": 14, "S 3p": 2, "the rest": 11}, "states_at_the_fermi_level_per_eV_per_atom_of_its_element": {"Zr 4d": 0.47, "Ir 5d": 0.28, "S 3p": 0.048}}, "ground_state": {"method": "r²SCAN", "program": "our DFT code", "energy_above_hull_meV_per_atom": 10, "magnetic_order": "none"}, "notes_on_the_results": {"notes": ["Within 1.5 eV of the Fermi level the density of states, per eV and atom and averaged over about 0.1 eV, is highest (1.40) at −1.15 eV. It stays above half of that from −1.38 to −0.83 eV. Within 1.5 eV of the Fermi level it is lowest (0.37) at −0.10 eV."]}, "run_times": {"this_property": ["Our DFT code, r²SCAN single point with density of states (10 atoms, 484 k-points, 2,527-point k-mesh for the density of states): 39 s on 16 vCPUs (AMD EPYC)."]}}